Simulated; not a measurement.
{"formula": "Ru2PdGa4", "space_group": "I4/mmm", "property": "Bader charges", "method": {"name": "r²SCAN, with Bader's analysis of the density", "program": "our DFT code", "known_error": "In our tests on over 100 crystals, our DFT code's and VASP's mean charges of an element differed by 0.01 e in the median, and by about 0.3 e at most, in perchlorates, where our DFT code's match a calculation with all the electrons."}, "notes": ["A Bader charge is not an oxidation state: in a salt it's usually smaller, and in an alloy it also counts how the atoms share the space.", "Our own script averages the atoms' charges, and gives any maximum of the density on a bond between two like atoms of a non-metal or metalloid to those atoms.", "Electrons between the atoms, as in an electride, count as an atom's unless the density has a maximum there."], "structure": {"cell": {"a": 5.98, "c": 5.924}, "sites": [["Ru", "4c", 0, 0.5, 0], ["Pd", "2a", 0, 0, 0], ["Ga", "8f", 0.25, 0.25, 0.25]], "relaxed_in": "r²SCAN", "starting_structure": "a calculated one from the Alexandria database"}, "values": {"mean_charges_e": {"Ru": -0.67, "Pd": -0.63, "Ga": 0.49}, "mean_basin_volumes_Å3": {"Ru": 17.9, "Pd": 17.0, "Ga": 13.3}}, "ground_state": {"method": "r²SCAN", "program": "our DFT code", "energy_above_hull_meV_per_atom": 85, "magnetic_order": "none"}, "run_times": {"this_property": ["Our DFT code, r²SCAN single point with Bader charges (7 atoms, 864 k-points): 26 s on 4 vCPUs (Intel Xeon)."]}}